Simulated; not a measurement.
{"formula": "K2CdO2", "space_group": "Pbcn", "property": "point defect", "of": {"defect": "interstitial H"}, "method": {"name": "HSE06 supercell at one k-point, with the atoms held where r²SCAN left them after a search in PBEsol, and corrected for its size", "program": "VASP 6.6.1, with our DFT code for the band gap and the permittivities, and pydefect 0.10.1 for the correction", "known_error": "Hydrogen's levels were 0.09 eV from measured ones on average in eight semiconductors."}, "notes": ["Charges from +1 to −1 were calculated, in a supercell of 80 atoms whose images lie 12.3 Å apart. There, at one mean-value k-point, away from Γ, VASP relaxed ten defect structures with PBEsol, and then, with r²SCAN, the best at each charge that the defect held. A relaxation stops, often at its first step in the second functional, once it is predicted to gain under 4 meV more in the first or 8 meV in the second, and that gain is counted. One that runs out of steps may have up to 50 meV left. The size correction (after Kumagai and Oba) uses a static permittivity of 8.4 to 11.5 by axis.", "Only its likeliest places were calculated, so a lower one may have been missed. Only the nearest neighbours are listed, so longer bonds may be left out.", "The remaining notes are on the crystal's structure and ground state.", "The gap of an oxide of Zn, Cd, In or tetravalent Sn in r²SCAN is often half the real one."], "caution": "Some of these results are doubtful; see the notes after them.", "structure": {"cell": {"a": 9.974, "b": 6.173, "c": 6.196}, "sites": [["K", "8d", 0.1554, 0.102, 0.1087], ["Cd", "4c", 0, 0.5388, 0.25], ["O", "8d", 0.0992, 0.3003, 0.4794]], "relaxed_in": "r²SCAN", "starting_structure": "a measured one from the Crystallography Open Database"}, "values": {"host_band_gap_eV": 2.73, "stable_charges": [1, 0], "further_charges_may_be_stable": true, "transition_levels": [{"charges": "+1/0", "above_valence_band_eV": null, "below_conduction_band_eV": null}]}, "ground_state": {"method": "r²SCAN", "program": "our DFT code", "energy_above_hull_meV_per_atom": 0, "magnetic_order": "none"}, "notes_on_the_results": {"notes": ["VASP then ran HSE06 on three of the defect's structures and on the perfect cell, with the atoms held. Those are the states that were stable in r²SCAN or might become so, and the hybrid hasn't tested any other charge. The valence-band top is the perfect cell's highest level, moved by r²SCAN's step from its k-point to the true top, and the gap of 2.7 eV is HSE06's by our DFT code.", "As the Fermi level rises through the gap, the defect's charge goes from +1 to 0. (+1/0) isn't settled: at a charge of 0, the search for a trapped electron found only one that has at most a quarter of its orbital on any one atom, and whose depth this method can't give. Such a carrier can still be a small polaron that one atom shares with its neighbours. By r²SCAN or r²SCAN+rVV10, with the self-interaction taken out, most that we examined had over two thirds of their orbital on seven atoms. It isn't known whether the defect can turn negative.", "Counting from the valence-band top, the study from r²SCAN's energies, in the same gap, has (+1/0) not settled.", "At a charge of +1, it has 1 O at 0.97 Å.", "These further numbers aren't settled. By HSE06's own states, at +1, 0 and −1, (+1/0) lies 0.04 eV inside the conduction band. The energy of an electron in a wide orbital depends on the cell. At its one k-point, the perfect crystal's lowest empty level lies 0.41 eV above the conduction-band bottom, and the electron gains up to 0.09 eV by exchange with itself.", "HSE06 often makes so wide a gap too narrow, by a few tenths of an eV or, in the widest, by over 2 eV, so levels may lie further from one edge or both than is given, and one just inside the true gap may be missed.", "The remaining notes are on the crystal's structure and ground state.", "Learned potentials relaxed some other structures of this formula and put them higher, and DFT didn't calculate them, so one may still be lower."]}, "run_times": {"this_property": ["Our DFT code, r²SCAN single point (20 atoms, 24 k-points): 21 s on 4 vCPUs (Intel Xeon).", "Our DFT code, HSE06 single point (20 atoms, 24 k-points): 69 s on 16 vCPUs (AMD EPYC).", "Our DFT code, r²SCAN single point with band energies (20 atoms, 75 k-points, bands at 4 k-points): 37 s on 4 vCPUs (Intel Xeon).", "Our DFT code, r²SCAN DFPT Γ-point phonons, permittivity and Born charges with their ground state (20 atoms, 36 k-points, further k-points of its own for the field's response): 97 s on 16 vCPUs (AMD EPYC).", "pydefect, finite-size charge corrections, 16 runs: 1 to 5 s each on 4 vCPUs, summing to 36 s.", "Its runs, timed or not, include those on the perfect crystal, and the semilocal search for the defect's structures."]}}